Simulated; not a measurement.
{"formula": "C4H6FeO6", "space_group": "P2_12_12_1", "property": "band gap", "method": {"name": "HSE06, without phonons or spin–orbit coupling", "program": "dft", "known_error": "In our tests on 44 magnetic insulators of 3d metals, HSE06 missed the measured gap, mostly an edge of absorption, by 0.7 eV on average, and was usually too wide."}, "notes": ["Excitations within a partly filled d shell can absorb light far below this gap.", "Coordinates of k are in the reciprocal axes of the conventional cell.", "The remaining notes are on the crystal's structure and ground state.", "r²SCAN+U+rVV10 can choose the wrong magnetic order, or give one to a crystal that really has none."], "caution": "The crystal's structure or ground state is in some doubt; see the notes after the results.", "values": {"band_gap_eV": 3.74, "gap_type": "direct", "valence_top_at": "zone-boundary point k = (0.5, 0, 0.5)", "conduction_bottom_at": "zone-boundary point k = (0.5, 0, 0.5)", "least_direct_gap_eV": 3.74, "sizes_of_the_largest_moments_within_atomic_spheres_μB": {"Fe": 3.46}}, "structure": {"cell": {"a": 7.857, "b": 8.96, "c": 8.769}, "sites": [["Fe", "4a", 0.0988, 0.0741, 0.3878], ["H", "4a", -0.0044, 0.3394, 0.5328], ["H", "4a", 0.0304, 0.36, 0.3578], ["H", "4a", 0.0965, 0.213, 0.769], ["H", "4a", 0.1309, 0.2425, 0.9653], ["H", "4a", 0.1486, 0.4967, 0.7351], ["H", "4a", 0.2325, 0.5855, 0.9572], ["C", "4a", 0.0895, 0.4446, 0.8351], ["C", "4a", 0.1017, 0.9446, 0.693], ["C", "4a", 0.1525, 0.7228, 0.3189], ["C", "4a", 0.1585, 0.2865, 0.8515], ["O", "4a", 0.077, 0.3147, 0.451], ["O", "4a", 0.0783, 0.8466, 0.3265], ["O", "4a", 0.0783, 0.604, 0.279], ["O", "4a", 0.1241, 0.5313, 0.9666], ["O", "4a", 0.1507, 0.885, 0.8172], ["O", "4a", 0.1996, 0.0044, 0.5988]], "relaxed_in": "r²SCAN+U+rVV10 (U = 2.5 eV on Fe)", "starting_structure": "a measured one from the Crystallography Open Database"}, "ground_state": {"method": "r²SCAN+U+rVV10", "program": "dft", "energy_above_hull_meV_per_atom": 116, "band_gap_eV": 3.08, "magnetic_order": "antiferromagnetic", "kind_of_order_is_decided_in_this_method": false}, "notes_on_the_results": {"notes": ["The valence bands are as high at the zone-boundary point k = (0.5, 0, 0), to within 0.01 eV.", "The remaining notes are on the crystal's structure and ground state.", "The magnetic order is undecided, since the lowest states are too close to rank with confidence.", "The gap depends on the order: in r²SCAN+U+rVV10 and on the same k-points, another state, with a net moment of 4.0 μB per formula unit, has a gap that is 0.10 eV narrower."]}, "run_times": {"this_property": ["HSE06 single point with band energies (68 atoms, 3×3×3 k-mesh, bands at 7 k-points, spin-polarised): 2.2 min on 32 vCPUs (AMD EPYC)."]}}